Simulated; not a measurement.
{"formula": "Y5Al2Ge", "space_group": "I4/mcm", "property": "electric field gradients and quadrupole couplings", "method": {"name": "r²SCAN", "program": "dft", "known_error": "In our tests on 74 crystals, none a known magnet or with a U, 83 quadrupole couplings lay typically 10% from the measured ones, but small ones can be far off, and in four salts with nearly degenerate d orbitals Fe's Mössbauer splittings were mostly 1.6 to 3 times too large."}, "notes": ["The gradients are for atoms at rest. Vzz is the tensor's principal value of largest size. A coupling is the size of eQVzz/h, for the isotope's tabulated quadrupole moment Q (Stone, IAEA, INDC(NDS)-0833, 2021). A site's number counts its element's sites in the structure's order.", "The gradients are those of the magnetic state, whose order, uneven filling of the orbitals or slight distortion can give a site a gradient or an asymmetry that the structure's symmetry forbids. Where it makes a site's atoms differ, the largest is given. An NQR line leaves out the hyperfine field of that order, which would split it."], "caution": "Some of these results are doubtful; see the notes after them.", "structure": {"cell": {"a": 7.855, "c": 13.543}, "sites": [["Y", "4c", 0, 0, 0], ["Y", "16l", 0.1678, 0.6678, 0.1494], ["Al", "8h", 0.3773, 0.8773, 0], ["Ge", "4a", 0, 0, 0.25]], "relaxed_in": "r²SCAN", "starting_structure": "a guess, made by putting other elements into a known structure and scaling its cell"}, "values": {"sites": {"Y1": {"Vzz_1e21_V_per_m2": 11.8, "asymmetry": 0.0}, "Y2": {"Vzz_1e21_V_per_m2": 3.88, "asymmetry": 0.98}, "Al": {"Vzz_1e21_V_per_m2": -1.11, "asymmetry": 0.6, "Vzz_axis": "at right angles to c", "isotope": "27Al", "quadrupole_coupling_size_MHz": 3.92, "highest_NQR_line_MHz": 1.11}, "Ge": {"Vzz_1e21_V_per_m2": 1.06, "asymmetry": 0.0, "isotope": "73Ge", "quadrupole_coupling_size_MHz": 5.01, "highest_NQR_line_MHz": 0.835}}}, "ground_state": {"method": "r²SCAN", "program": "dft", "energy_above_hull_meV_per_atom": 48, "magnetic_order": "ferromagnetic", "kind_of_order_is_decided_in_this_method": false}, "notes_on_the_results": {"notes": ["By Löwdin's projections, Al's p orbital along the axis of Vzz holds 0.95 electrons, and the two across it 0.85 each on average. These counts move charge from anions to cations, so they compare only between sites with like neighbours, and to about 0.03 electron. In our tests an imbalance of under 0.2 electron followed the gradient poorly.", "At Y1, Y2 and Ge, a coarser mesh of k-points may change the gradient by up to a quarter, or by 0.04 × 10²¹ V/m² where it is small.", "Where the asymmetry is near 1, Vzz's sign and axis say little.", "The remaining notes are on the crystal's structure and ground state.", "The magnetic order is undecided, since a rougher run with opposed spins, which are slight within the atomic spheres, ended near or below parallel spins and wasn't followed up. DFT often gives a metal weak moments that the real one lacks, so this one's may not be real."]}, "run_times": {"this_property": ["r²SCAN single point with electric field gradients, 2 runs (16 atoms, spin-polarised): 18 s (245 k-points) and 1.9 min (432 k-points) on 16 vCPUs.", "r²SCAN single point (16 atoms, 245 k-points, spin-polarised): 21 s on 16 vCPUs (AMD EPYC).", "Together these used 40 vCPU-minutes."]}}